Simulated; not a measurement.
{"formula": "PaHTeS", "space_group": "R3m", "property": "relaxed structure and formation energy", "method": {"name": "r²SCAN+rVV10", "program": "dft", "known_error": "On compounds of Pa to Cm in our tests, with or without rVV10, it missed over 50 measured formation enthalpies by 0.07 to 0.08 eV per atom and 147 volumes by 2.2% on average. Its competing phases and elements may have used any of our builds. Put on one zero, their energies agreed within 0.13 meV per atom in nine of ten, but about one magnetic run in fifty ended in another state."}, "notes": ["The values with spin–orbit coupling rest on a further run, with no atom moved. All the others leave it out. With Pa to Cm we haven't tested the coupling's effect on the formation energy against measurement, and it can differ much between functionals and between programs.", "The hull is built from a list of measured and predicted phases of these elements, in the same method. Most of those were relaxed by a learned potential and then loosely by DFT, which in a few left the potential's cell as it was.", "In our tests the cohesive energies of Th to Cm missed by up to 1 eV per atom.", "The formation energy leaves out zero-point energy, which matters with so much hydrogen.", "Our list of phases has no other structure of this formula, so none was compared.", "Few compounds of Pa have been made, so a missing competing phase is likelier than usual.", "Protactinium has no stable isotope, so this crystal is radioactive.", "Without spin–orbit coupling, a narrow gap in r²SCAN+rVV10 of a compound of Sb, Te, Hg or Tl can be too wide as well as too narrow.", "With spin–orbit coupling a gap in r²SCAN+rVV10 is usually too narrow, so it needn't be nearer the real one than the gap without."], "structure": {"cell": {"a": 3.907, "c": 20.263}, "sites": [["Pa", "3a", 0, 0, 0], ["H", "3a", 0, 0, 0.3394], ["Te", "3a", 0, 0, 0.7694], ["S", "3a", 0, 0, 0.5911]], "relaxed_in": "r²SCAN+rVV10", "before_relaxation": {"source": "a calculated one from the Alexandria database", "space_group": "R3m", "cell": {"a": 3.922, "c": 21.501}, "sites": [["Pa", "3a", 0, 0, 0], ["H", "3a", 0, 0, 0.3403], ["Te", "3a", 0, 0, 0.7638], ["S", "3a", 0, 0, 0.5956]]}}, "values": {"formation_energy_eV_per_atom": -1.189, "energy_above_hull_meV_per_atom": 0, "cohesive_energy_eV_per_atom": 4.88, "band_gap_eV": 1.08, "gap_is_direct": false, "least_direct_gap_eV": 1.37, "density_g_per_cm3": 7.28, "volume_Å3_per_atom": 22.33, "magnetic_order": "none", "formation_energy_with_spin_orbit_eV_per_atom": -1.214, "band_gap_with_spin_orbit_eV": 0.8, "least_direct_gap_with_spin_orbit_eV": 1.06, "dimensions_of_bonding": 2, "is_polar": true, "nearest_neighbours_Å": {"Pa–H": 2.26, "Pa–S": 2.73, "H–Te": 2.99}, "neighbours": {"Pa": "3 H at 2.26 Å, 3 S at 2.73 Å and 3 Te at 3.07 Å", "H": "3 Pa at 2.26 Å", "Te": "3 H at 2.99 Å and 3 Pa at 3.07 Å", "S": "3 Pa at 2.73 Å"}, "shortest_distances_of_other_pairs_Å": {"Pa–Pa": 3.91}, "lowest_mixture_of_other_formulas": [{"formula": "PaHTe2", "space_group": "R3m", "share_of_atoms": 0.5, "formation_energy_eV_per_atom": -0.92, "structure_is_from": "OQMD"}, {"formula": "PaS2", "space_group": "P-62m", "share_of_atoms": 0.375, "formation_energy_eV_per_atom": -1.935, "structure_is_by_analogy": true}, {"formula": "H2", "space_group": "I4/mmm", "share_of_atoms": 0.125, "formation_energy_eV_per_atom": -0.004, "structure_is_from": "the Materials Project"}], "energy_above_that_mixture_meV_per_atom": -3}, "notes_on_the_results": {"notes": ["DFT reaches this structure both by itself and after a learned potential has taken the relaxation's first steps. No distortion of lower symmetry was looked for, except any that an order of spins or orbitals brings, so the crystal may be unstable against one.", "Through its 3 H, 3 Te and 3 S, Pa shares faces with 6 Pa.", "The strongest bonds, judged by their lengths, form layers, and the shortest contact between those is Te–S at 3.87 Å.", "The formation energy is relative to tetragonal Pa, H₂ molecules, trigonal Te and orthorhombic S₈.", "No moments survive from a start with parallel spins.", "The band gap is indirect, from a point near k = (0.08, 0.08, 0) to a point near k = (0.34, 0.34, 0). The least direct gap lies at a point near k = (0.15, 0.15, 0). Here k is in the reciprocal axes of the conventional cell."]}, "run_times": {"relaxation_and_ground_state": ["The learned potential PET-MAD, first guess at the structure, which DFT may not use (4 atoms): 27 s on 4 vCPUs (AMD EPYC).", "r²SCAN+rVV10 single point, 3 runs (4 atoms): from 5 s (64 k-points) to 9 s (108 k-points, spin-polarised) on 4 vCPUs, summing to 20 s.", "r²SCAN+rVV10 relaxation, 4 runs (4 atoms): from 7 s (108 k-points, 8 steps) to 12 s (500 k-points, 2 steps) on 4 vCPUs, summing to 37 s.", "r²SCAN+rVV10 single point with band energies, 4 runs (4 atoms, 108 k-points): from 4 s (bands at 19 k-points) to 8 s (bands at 54 k-points) on 4 vCPUs (AMD EPYC), summing to 24 s.", "r²SCAN+rVV10+SOC single point with band energies (4 atoms, 64 k-points, bands at 12 k-points): 9 s on 4 vCPUs (Intel Xeon).", "r²SCAN+rVV10+SOC single point with band energies (4 atoms, 64 k-points, with a search for the band edges over many further k-points): 5 s on 16 vCPUs (AMD EPYC).", "Together these used 9.1 vCPU-minutes."]}}